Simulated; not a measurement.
{"series": "Responses to fields and strains: AlN with 8 Ca on cation sites and 8 X on cation sites, in a cell of 48 formula units, as a film at +3% strain", "what_changes": "the element X", "about": "These values are gathered from the members' own records, and the series may have further members that aren't given here. A pair of members is compared in the methods that have both. The methods disagree on it if two put it in opposite orders, each by more than any stated margin, and it's otherwise too close to tell if one is within that margin. Signs are counted likewise. A percentage is null where the mean size is within the margin. Agreement between methods doesn't show that they're right.", "quantities": [{"quantity": "the wurtzite phase's static permittivity along c", "methods_and_checks": ["DFT, for one domain at 0 K, from structures that the learned potential PET-MAD proposed. Each functional has its own relaxations. Against measurements, the static permittivity of stress-free cells in r²SCAN+rVV10 had errors of −35 to +15% (9 values) in AlN and its alloys."], "members": [{"member": "Ti", "r²SCAN+rVV10": 13.3, "r²SCAN": 13.37, "PBEsol": 14.52, "LDA": 14.25}, {"member": "Zr", "r²SCAN+rVV10": 14.3, "r²SCAN": 14.36, "PBEsol": 15.59, "LDA": 15.4}, {"member": "Hf", "r²SCAN+rVV10": 13.46, "r²SCAN": 13.5, "PBEsol": 14.66, "LDA": 14.44}, {"member": "Si", "r²SCAN+rVV10": 10.72, "r²SCAN": 10.8, "PBEsol": 11.56, "LDA": 11.24}], "agreement": {"margin": 0.05, "all methods": {"on_each_member's_sign": {"agree": 4, "disagree": 0}, "on_each_pair's_order": {"agree": 6, "disagree": 0}}, "r²SCAN against r²SCAN+rVV10": {"on_each_member's_sign": {"agree": 4, "disagree": 0}, "on_each_pair's_order": {"agree": 6, "disagree": 0}, "mean_difference": 0.0625, "mean_absolute_difference_as_percent_of_the_mean_size": 0.5, "mean_absolute_difference_in_changes_between_members_as_percent_of_their_mean_size": 1.2}, "PBEsol against r²SCAN+rVV10": {"on_each_member's_sign": {"agree": 4, "disagree": 0}, "on_each_pair's_order": {"agree": 6, "disagree": 0}, "mean_difference": 1.14, "mean_absolute_difference_as_percent_of_the_mean_size": 8.8, "mean_absolute_difference_in_changes_between_members_as_percent_of_their_mean_size": 12.6}, "LDA against r²SCAN+rVV10": {"on_each_member's_sign": {"agree": 4, "disagree": 0}, "on_each_pair's_order": {"agree": 6, "disagree": 0}, "mean_difference": 0.887, "mean_absolute_difference_as_percent_of_the_mean_size": 6.9, "mean_absolute_difference_in_changes_between_members_as_percent_of_their_mean_size": 16.2}}}, {"quantity": "the wurtzite phase's e33, in C/m²", "methods_and_checks": ["DFT, for one domain at 0 K, from structures that the learned potential PET-MAD proposed. Each functional has its own relaxations. Against measurements, the constants e of stress-free cells in r²SCAN+rVV10 had errors of −13 to +24% (14 values) in AlN and its alloys."], "members": [{"member": "Ti", "r²SCAN+rVV10": 2.21, "r²SCAN": 2.1, "PBEsol": 2.43, "LDA": 2.6}, {"member": "Zr", "r²SCAN+rVV10": 2.55, "r²SCAN": 2.42, "PBEsol": 2.8, "LDA": 3.0}, {"member": "Hf", "r²SCAN+rVV10": 2.53, "r²SCAN": 2.41, "PBEsol": 2.76, "LDA": 2.95}, {"member": "Si", "r²SCAN+rVV10": 1.69, "r²SCAN": 1.61, "PBEsol": 1.84, "LDA": 1.95}], "agreement": {"margin": 0.015, "all methods": {"on_each_member's_sign": {"agree": 4, "disagree": 0}, "on_each_pair's_order": {"agree": 5, "disagree": 0, "too_close_to_tell": 1}}, "r²SCAN against r²SCAN+rVV10": {"on_each_member's_sign": {"agree": 4, "disagree": 0}, "on_each_pair's_order": {"agree": 5, "disagree": 0, "too_close_to_tell": 1}, "mean_difference": -0.11, "mean_absolute_difference_as_percent_of_the_mean_size": 4.9, "mean_absolute_difference_in_changes_between_members_as_percent_of_their_mean_size": 5.5}, "PBEsol against r²SCAN+rVV10": {"on_each_member's_sign": {"agree": 4, "disagree": 0}, "on_each_pair's_order": {"agree": 6, "disagree": 0}, "mean_difference": 0.213, "mean_absolute_difference_as_percent_of_the_mean_size": 9.5, "mean_absolute_difference_in_changes_between_members_as_percent_of_their_mean_size": 10.7}, "LDA against r²SCAN+rVV10": {"on_each_member's_sign": {"agree": 4, "disagree": 0}, "on_each_pair's_order": {"agree": 6, "disagree": 0}, "mean_difference": 0.38, "mean_absolute_difference_as_percent_of_the_mean_size": 16.9, "mean_absolute_difference_in_changes_between_members_as_percent_of_their_mean_size": 20.7}}}, {"quantity": "the wurtzite phase's d33 with its plane clamped, in pm/V", "methods_and_checks": ["DFT, for one domain at 0 K, from structures that the learned potential PET-MAD proposed. Each functional has its own relaxations. Against measurements, the constants d of stress-free cells in r²SCAN+rVV10 had errors of −22 to +28% (9 values) in AlN and its alloys."], "members": [{"member": "Ti", "r²SCAN+rVV10": 11.88, "r²SCAN": 11.19, "PBEsol": 15.01, "LDA": 15.79}, {"member": "Zr", "r²SCAN+rVV10": 14.88, "r²SCAN": 14.0, "PBEsol": 18.9, "LDA": 19.74}, {"member": "Hf", "r²SCAN+rVV10": 14.79, "r²SCAN": 13.88, "PBEsol": 18.5, "LDA": 19.35}, {"member": "Si", "r²SCAN+rVV10": 6.79, "r²SCAN": 6.49, "PBEsol": 8.2, "LDA": 8.3}], "agreement": {"margin": 0.05, "all methods": {"on_each_member's_sign": {"agree": 4, "disagree": 0}, "on_each_pair's_order": {"agree": 6, "disagree": 0}}, "r²SCAN against r²SCAN+rVV10": {"on_each_member's_sign": {"agree": 4, "disagree": 0}, "on_each_pair's_order": {"agree": 6, "disagree": 0}, "mean_difference": -0.695, "mean_absolute_difference_as_percent_of_the_mean_size": 5.8, "mean_absolute_difference_in_changes_between_members_as_percent_of_their_mean_size": 7.4}, "PBEsol against r²SCAN+rVV10": {"on_each_member's_sign": {"agree": 4, "disagree": 0}, "on_each_pair's_order": {"agree": 6, "disagree": 0}, "mean_difference": 3.07, "mean_absolute_difference_as_percent_of_the_mean_size": 25.4, "mean_absolute_difference_in_changes_between_members_as_percent_of_their_mean_size": 30.9}, "LDA against r²SCAN+rVV10": {"on_each_member's_sign": {"agree": 4, "disagree": 0}, "on_each_pair's_order": {"agree": 6, "disagree": 0}, "mean_difference": 3.71, "mean_absolute_difference_as_percent_of_the_mean_size": 30.7, "mean_absolute_difference_in_changes_between_members_as_percent_of_their_mean_size": 39.4}}}, {"quantity": "the wurtzite phase's thickness coupling kt², in %", "methods_and_checks": ["DFT, for one domain at 0 K, from structures that the learned potential PET-MAD proposed. Each functional has its own relaxations. Against measurements, the coupling of stress-free cells in r²SCAN+rVV10 had errors of −4 to +94% (7 values) in AlN and its alloys."], "members": [{"member": "Ti", "r²SCAN+rVV10": 18.2, "r²SCAN": 16.6, "PBEsol": 22.1, "LDA": 24.6}, {"member": "Zr", "r²SCAN+rVV10": 23.1, "r²SCAN": 21.0, "PBEsol": 27.7, "LDA": 30.3}, {"member": "Hf", "r²SCAN+rVV10": 23.9, "r²SCAN": 21.8, "PBEsol": 28.2, "LDA": 30.8}, {"member": "Si", "r²SCAN+rVV10": 10.8, "r²SCAN": 9.8, "PBEsol": 12.9, "LDA": 14.0}], "agreement": {"margin": 0.15, "all methods": {"on_each_member's_sign": {"agree": 4, "disagree": 0}, "on_each_pair's_order": {"agree": 6, "disagree": 0}}, "r²SCAN against r²SCAN+rVV10": {"on_each_member's_sign": {"agree": 4, "disagree": 0}, "on_each_pair's_order": {"agree": 6, "disagree": 0}, "mean_difference": -1.7, "mean_absolute_difference_as_percent_of_the_mean_size": 8.9, "mean_absolute_difference_in_changes_between_members_as_percent_of_their_mean_size": 8.6}, "PBEsol against r²SCAN+rVV10": {"on_each_member's_sign": {"agree": 4, "disagree": 0}, "on_each_pair's_order": {"agree": 6, "disagree": 0}, "mean_difference": 3.73, "mean_absolute_difference_as_percent_of_the_mean_size": 19.6, "mean_absolute_difference_in_changes_between_members_as_percent_of_their_mean_size": 17.9}, "LDA against r²SCAN+rVV10": {"on_each_member's_sign": {"agree": 4, "disagree": 0}, "on_each_pair's_order": {"agree": 6, "disagree": 0}, "mean_difference": 5.93, "mean_absolute_difference_as_percent_of_the_mean_size": 31.2, "mean_absolute_difference_in_changes_between_members_as_percent_of_their_mean_size": 28.3}}}, {"quantity": "the wurtzite phase's C33, in GPa", "methods_and_checks": ["DFT, for one domain at 0 K, from structures that the learned potential PET-MAD proposed. Each functional has its own relaxations. Against measurements, the stiffness of stress-free cells in r²SCAN+rVV10 had errors of −16 to +14% (19 values) in AlN and its alloys."], "members": [{"member": "Ti", "r²SCAN+rVV10": 186.0, "r²SCAN": 188.0, "PBEsol": 162.0, "LDA": 165.0}, {"member": "Zr", "r²SCAN+rVV10": 171.0, "r²SCAN": 173.0, "PBEsol": 148.0, "LDA": 152.0}, {"member": "Hf", "r²SCAN+rVV10": 171.0, "r²SCAN": 173.0, "PBEsol": 149.0, "LDA": 152.0}, {"member": "Si", "r²SCAN+rVV10": 249.0, "r²SCAN": 248.0, "PBEsol": 225.0, "LDA": 235.0}], "agreement": {"margin": 1.5, "all methods": {"on_each_member's_sign": {"agree": 4, "disagree": 0}, "on_each_pair's_order": {"agree": 5, "disagree": 0, "too_close_to_tell": 1}}, "r²SCAN against r²SCAN+rVV10": {"on_each_member's_sign": {"agree": 4, "disagree": 0}, "on_each_pair's_order": {"agree": 5, "disagree": 0, "too_close_to_tell": 1}, "mean_difference": 1.25, "mean_absolute_difference_as_percent_of_the_mean_size": 0.9, "mean_absolute_difference_in_changes_between_members_as_percent_of_their_mean_size": 3.6}, "PBEsol against r²SCAN+rVV10": {"on_each_member's_sign": {"agree": 4, "disagree": 0}, "on_each_pair's_order": {"agree": 5, "disagree": 0, "too_close_to_tell": 1}, "mean_difference": -23.2, "mean_absolute_difference_as_percent_of_the_mean_size": 12.0, "mean_absolute_difference_in_changes_between_members_as_percent_of_their_mean_size": 2.8}, "LDA against r²SCAN+rVV10": {"on_each_member's_sign": {"agree": 4, "disagree": 0}, "on_each_pair's_order": {"agree": 5, "disagree": 0, "too_close_to_tell": 1}, "mean_difference": -18.2, "mean_absolute_difference_as_percent_of_the_mean_size": 9.4, "mean_absolute_difference_in_changes_between_members_as_percent_of_their_mean_size": 8.4}}}]}